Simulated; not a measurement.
{"formula": "Sr4Al6CrO16", "space_group": "I-4m2", "property": "infrared spectrum", "method": {"name": "r²SCAN, from the harmonic vibrations at Γ and the Born charges", "program": "dft", "known_error": "In our tests of r²SCAN on 200 measured infrared and Raman lines of 41 crystals, half of the frequencies were within 1.6% and nine in ten within 7%, soft ones worst, but no intensity was compared with a measurement."}, "notes": ["By symmetry, the optical modes are 10A1 + 6B1, seen in Raman spectra alone; 14B2 + 20E, seen in both Raman and infrared spectra; and 8A2, seen in neither.", "Only a few kinds of bond are examined in naming a mode's motion, so it may also stretch others.", "The lines are at their harmonic, transverse frequencies, and a negative one is imaginary. Stability away from Γ wasn't calculated. Intensities are areas, averaged over directions and for a mole of the formula as it's written. A relative one has the largest as 100, and is null where symmetry forbids the line. Brackets give the direction of the field that is absorbed. Only the main shares of the kinetic energy are given.", "The remaining notes are on the crystal's structure and ground state.", "In a chromate or an alkali metal's vanadate, the gap in r²SCAN can be too wide, as four were by 15 to 23% in our tests."], "caution": "Some of these results are doubtful; see the notes after them.", "structure": {"cell": {"a": 9.402, "c": 9.552}, "sites": [["Sr", "8g", 0.2435, 0.2435, 0], ["Al", "2a", 0, 0, 0], ["Al", "2b", 0, 0, 0.5], ["Al", "8i", 0.2485, 0, 0.2532], ["Cr", "2c", 0, 0.5, 0.25], ["O", "8h", 0.3388, 0.8388, 0.25], ["O", "8i", 0.1553, 0, 0.0966], ["O", "8i", 0.1635, 0, 0.4145], ["O", "8i", 0.3572, 0, 0.8507]], "relaxed_in": "r²SCAN", "starting_structure": "a calculated one from the Materials Project"}, "values": {"infrared_active_lines": 34, "strongest_line_cm-1": null, "as_calculated_for_the_unstable_structure": {"strongest_line_cm-1": 899, "its_intensity_km_per_mol": 4489, "total_intensity_km_per_mol": 15342, "highest_polar_longitudinal_frequency_cm-1": 992, "lines": [{"frequency_cm-1": -67, "symmetry": "A2", "relative_intensity": null, "raman_active": false, "kinetic_energy": "Sr 50%, O 50%"}, {"frequency_cm-1": -32, "symmetry": "E (⊥ c)", "relative_intensity": 6, "raman_active": true, "kinetic_energy": "O 44%, Sr 41%"}, {"frequency_cm-1": 36, "symmetry": "B2 (∥ c)", "relative_intensity": 3, "raman_active": true, "kinetic_energy": "Sr 73%, O 17%"}, {"frequency_cm-1": 54, "symmetry": "A2", "relative_intensity": null, "raman_active": false, "kinetic_energy": "O 61%, Sr 39%"}, {"frequency_cm-1": 79, "symmetry": "E (⊥ c)", "relative_intensity": 0, "raman_active": true, "kinetic_energy": "Sr 54%, O 29%"}, {"frequency_cm-1": 83, "symmetry": "E (⊥ c)", "relative_intensity": 0, "raman_active": true, "kinetic_energy": "O 81%"}, {"frequency_cm-1": 93, "symmetry": "B2 (∥ c)", "relative_intensity": 0, "raman_active": true, "kinetic_energy": "O 39%, Cr 27%, Sr 23%"}, {"frequency_cm-1": 120, "symmetry": "A2", "relative_intensity": null, "raman_active": false, "kinetic_energy": "O 53%, Sr 38%"}, {"frequency_cm-1": 128, "symmetry": "A2", "relative_intensity": null, "raman_active": false, "kinetic_energy": "Sr 64%, O 35%"}, {"frequency_cm-1": 132, "symmetry": "B1", "relative_intensity": null, "raman_active": true, "kinetic_energy": "Sr 66%, O 30%"}, {"frequency_cm-1": 133, "symmetry": "E (⊥ c)", "relative_intensity": 4, "raman_active": true, "kinetic_energy": "O 66%, Al 21%"}, {"frequency_cm-1": 136, "symmetry": "B1", "relative_intensity": null, "raman_active": true, "kinetic_energy": "O 59%, Sr 33%"}, {"frequency_cm-1": 146, "symmetry": "E (⊥ c)", "relative_intensity": 0, "raman_active": true, "kinetic_energy": "Sr 82%"}, {"frequency_cm-1": 151, "symmetry": "A1", "relative_intensity": null, "raman_active": true, "kinetic_energy": "Sr 89%"}, {"frequency_cm-1": 153, "symmetry": "E (⊥ c)", "relative_intensity": 0, "raman_active": true, "kinetic_energy": "O 83%"}, {"frequency_cm-1": 159, "symmetry": "B2 (∥ c)", "relative_intensity": 9, "raman_active": true, "kinetic_energy": "Sr 59%, O 24%, Al 17%"}, {"frequency_cm-1": 161, "symmetry": "A2", "relative_intensity": null, "raman_active": false, "kinetic_energy": "O 75%, Al 16%"}, {"frequency_cm-1": 173, "symmetry": "E (⊥ c)", "relative_intensity": 14, "raman_active": true, "kinetic_energy": "Sr 46%, O 35%, Al 19%"}, {"frequency_cm-1": 185, "symmetry": "B2 (∥ c)", "relative_intensity": 0, "raman_active": true, "kinetic_energy": "Al 77%, O 23%"}, {"frequency_cm-1": 230, "symmetry": "E (⊥ c)", "relative_intensity": 0, "raman_active": true, "kinetic_energy": "O 77%"}, {"frequency_cm-1": 240, "symmetry": "A1", "relative_intensity": null, "raman_active": true, "kinetic_energy": "O 78%"}, {"frequency_cm-1": 298, "symmetry": "E (⊥ c)", "relative_intensity": 0, "raman_active": true, "kinetic_energy": "O 99%"}, {"frequency_cm-1": 302, "symmetry": "B2 (∥ c)", "relative_intensity": 0, "raman_active": true, "kinetic_energy": "O 98%"}, {"frequency_cm-1": 338, "symmetry": "B1", "relative_intensity": null, "raman_active": true, "kinetic_energy": "O 100%"}, {"frequency_cm-1": 344, "symmetry": "B1", "relative_intensity": null, "raman_active": true, "kinetic_energy": "O 100%"}, {"frequency_cm-1": 345, "symmetry": "A1", "relative_intensity": null, "raman_active": true, "kinetic_energy": "O 100%"}, {"frequency_cm-1": 345, "symmetry": "A2", "relative_intensity": null, "raman_active": false, "kinetic_energy": "O 99%"}, {"frequency_cm-1": 374, "symmetry": "E (⊥ c)", "relative_intensity": 29, "raman_active": true, "kinetic_energy": "O 66%, Al 30%"}, {"frequency_cm-1": 375, "symmetry": "A1", "relative_intensity": null, "raman_active": true, "kinetic_energy": "O 100%"}, {"frequency_cm-1": 378, "symmetry": "B2 (∥ c)", "relative_intensity": 24, "raman_active": true, "kinetic_energy": "O 56%, Al 43%"}, {"frequency_cm-1": 378, "symmetry": "E (⊥ c)", "relative_intensity": 17, "raman_active": true, "kinetic_energy": "O 78%, Al 15%"}, {"frequency_cm-1": 381, "symmetry": "E (⊥ c)", "relative_intensity": 0, "raman_active": true, "kinetic_energy": "O 50%, Al 50%"}, {"frequency_cm-1": 382, "symmetry": "A2", "relative_intensity": null, "raman_active": false, "kinetic_energy": "O 51%, Al 49%"}, {"frequency_cm-1": 387, "symmetry": "B2 (∥ c)", "relative_intensity": 0, "raman_active": true, "kinetic_energy": "O 85%, Cr 15%"}, {"frequency_cm-1": 388, "symmetry": "B1", "relative_intensity": null, "raman_active": true, "kinetic_energy": "O 93%"}, {"frequency_cm-1": 399, "symmetry": "E (⊥ c)", "relative_intensity": 2, "raman_active": true, "kinetic_energy": "O 83%"}, {"frequency_cm-1": 406, "symmetry": "A1", "relative_intensity": null, "raman_active": true, "kinetic_energy": "O 97%"}, {"frequency_cm-1": 413, "symmetry": "B2 (∥ c)", "relative_intensity": 0, "raman_active": true, "kinetic_energy": "O 92%"}, {"frequency_cm-1": 480, "symmetry": "A1", "relative_intensity": null, "raman_active": true, "kinetic_energy": "Al 88%"}, {"frequency_cm-1": 483, "symmetry": "B2 (∥ c)", "relative_intensity": 0, "raman_active": true, "kinetic_energy": "Al 87%"}, {"frequency_cm-1": 514, "symmetry": "E (⊥ c)", "relative_intensity": 0, "raman_active": true, "kinetic_energy": "Al 64%, O 35%"}, {"frequency_cm-1": 518, "symmetry": "A1", "relative_intensity": null, "raman_active": true, "kinetic_energy": "Al 64%, O 35%"}, {"frequency_cm-1": 613, "symmetry": "E (⊥ c)", "relative_intensity": 22, "raman_active": true, "kinetic_energy": "Al 83%, O 16%"}, {"frequency_cm-1": 622, "symmetry": "B2 (∥ c)", "relative_intensity": 10, "raman_active": true, "kinetic_energy": "Al 84%, O 15%", "motion": "stretches Al–O"}, {"frequency_cm-1": 682, "symmetry": "B1", "relative_intensity": null, "raman_active": true, "kinetic_energy": "Al 81%, O 19%", "motion": "stretches Al–O"}, {"frequency_cm-1": 684, "symmetry": "E (⊥ c)", "relative_intensity": 0, "raman_active": true, "kinetic_energy": "Al 81%, O 18%", "motion": "stretches Al–O"}, {"frequency_cm-1": 853, "symmetry": "B2 (∥ c)", "relative_intensity": 4, "raman_active": true, "kinetic_energy": "O 77%, Al 23%", "motion": "stretches Al–O"}, {"frequency_cm-1": 882, "symmetry": "A1", "relative_intensity": null, "raman_active": true, "kinetic_energy": "O 100%", "motion": "stretches Cr–O"}, {"frequency_cm-1": 887, "symmetry": "B2 (∥ c)", "relative_intensity": 18, "raman_active": true, "kinetic_energy": "O 65%, Cr 35%", "motion": "stretches Cr–O"}, {"frequency_cm-1": 897, "symmetry": "E (⊥ c)", "relative_intensity": 29, "raman_active": true, "kinetic_energy": "O 65%, Cr 34%", "motion": "stretches Cr–O"}, {"frequency_cm-1": 899, "symmetry": "E (⊥ c)", "relative_intensity": 100, "raman_active": true, "kinetic_energy": "O 75%, Al 25%", "motion": "stretches Al–O"}, {"frequency_cm-1": 909, "symmetry": "B2 (∥ c)", "relative_intensity": 45, "raman_active": true, "kinetic_energy": "O 77%, Al 23%", "motion": "stretches Al–O"}, {"frequency_cm-1": 935, "symmetry": "A2", "relative_intensity": null, "raman_active": false, "kinetic_energy": "O 74%, Al 26%", "motion": "stretches Al–O"}, {"frequency_cm-1": 941, "symmetry": "E (⊥ c)", "relative_intensity": 2, "raman_active": true, "kinetic_energy": "O 74%, Al 26%", "motion": "stretches Al–O"}, {"frequency_cm-1": 952, "symmetry": "A1", "relative_intensity": null, "raman_active": true, "kinetic_energy": "O 90%", "motion": "stretches Al–O"}, {"frequency_cm-1": 959, "symmetry": "B2 (∥ c)", "relative_intensity": 3, "raman_active": true, "kinetic_energy": "O 89%", "motion": "stretches Al–O"}, {"frequency_cm-1": 985, "symmetry": "E (⊥ c)", "relative_intensity": 0, "raman_active": true, "kinetic_energy": "O 80%, Al 20%", "motion": "stretches Al–O"}, {"frequency_cm-1": 989, "symmetry": "A1", "relative_intensity": null, "raman_active": true, "kinetic_energy": "O 81%, Al 19%", "motion": "stretches Al–O"}]}}, "ground_state": {"method": "r²SCAN", "program": "dft", "energy_above_hull_meV_per_atom": 8, "magnetic_order": "none"}, "notes_on_the_results": {"notes": ["No line or strength counts as a value, since the structure is unstable.", "The Born charges, as means over directions and each element's atoms, are 2.47 for Sr, 2.48 for Al, 2.87 for Cr and −1.73 for O. A line's dipole needn't follow from the mean Born charges, since their principal values run from −2.85 to −0.52 for O.", "An imaginary frequency means that in r²SCAN the crystal would distort along that vibration. Moving the atoms along the vibration at 67i cm⁻¹ would lower the space group to I-4.", "The remaining notes are on the crystal's structure and ground state.", "The crystal lies 8 meV per atom above another structure of this formula, in space group Pna2_1."]}, "run_times": {"this_property": ["r²SCAN DFPT Γ-point phonons, permittivity and Born charges with their ground state (27 atoms, 32 k-points, further k-points of its own for the field's response): 57 s on 16 vCPUs (AMD EPYC)."]}}